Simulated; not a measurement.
{"property": "core-level binding energies and their shifts (XPS)", "surface": "AlN(0001), with OH on three in four of the top Al atoms and H₂O on the rest", "species": "The face's own top atoms, with nothing added.", "structure_from": "r²SCAN+rVV10 in our DFT code relaxed it.", "series": ["Core levels of hydroxylated (0001) faces of semiconductors, changing the compound", "Core levels of AlN(0001), changing how the surface is ended"], "slab": "The slab was cut from the bulk crystal, with 4 bilayers, and H on three in four of the back's N atoms, which fills its bands. The lowest 2 bilayers and those H are held. The top's arrangement is the lowest in DFT of several that annealing with the learned potential PET-MAD-S proposed. Here its cell has 48 N, 48 Al, 24 H and 12 O in all, on 1.00 nm². The slab is undoped, so the field of the crystal's spontaneous polarisation isn't screened by carriers. Its lowest empty level lies at its back, which narrows its gap and can take an adsorbate's electron. The clean face is metastable, as a rearranged form of a slab of 132 atoms lies about 2.1 eV lower in r²SCAN+rVV10.", "definition": "A binding energy is the energy that takes one electron out of that atom's core shell, with the other electrons relaxed and the nuclei held, as in the main line of an X-ray photoelectron spectrum (XPS). It counts from the clean face's vacuum level, with the substrate's own lines held where they are on the clean face, as spectra are aligned in practice. A measured spectrum counts from the sample's Fermi level, and so lies several eV lower, so it's the distances between the lines here, the substrate's included, that compare with one. A shift is this line less the other, so that a positive one is a higher binding energy. Its initial-state part is the change in the depth of the shell's Kohn–Sham level without a hole, and its final-state part is the rest, which is negative where the hole is better screened. Satellites, multiplets and vibrations are left out.", "method": "Plane-wave PAW DFT in VASP 6.6.1, in r²SCAN, HSE06 and PBEsol, all on that one structure, with a cutoff of 450 eV, real-space projectors, Gaussian smearing of 0.05 eV, the Γ point, and the Coulomb kernel cut off across the vacuum. The PAW files are N_GW, Al_GW, H and O. Each energy is the difference of two self-consistent total energies, with and without the hole (ΔSCF). The hole is spherical and has no spin, and the rest of the core is frozen. The runs have no spin. The electron leaves the slab. Our own classical correction turns the thin slab, with a hole in every cell, into a thick solid with one hole. It treats the hole as a charge in a layered dielectric (after Komsa and Pasquarello, Phys. Rev. Lett. 110, 095505, 2013), whose permittivity is the slab's own answer to a field in r²SCAN. With a hole the bands' fillings are held, with few or no empty bands, so VASP's warnings of too few bands and of their order are expected. The energy is minimised until a step gains under 3 meV, or for at most 16 steps (twice, if those still gain over 30), in PBEsol from the ground state's orbitals, and then in each other functional from the last one's. That aims at the state which grows out of the ground state, though where the hole pulls an empty level down, electrons can drift into it. Charges are Bader's, from critic2, and count the hole's own. They're only a rough guide to a shift, since a hole makes its atom's basin swell, and the border between two atoms of one element moves easily. A bond here is a distance within about 0.4 Å of the sum of two covalent radii.", "scale": "The calculation gives only differences, so each functional is made to match one measured line of each element, which no shift depends on: O 1s at 539.9 eV in H2O gas (as given by Ozaki et al., 2016); Al 2p3/2 at 72.7 eV from the Fermi level in aluminium (as given by Preobrajenski et al., 2021), with HSE06 made to match r²SCAN on AlCl3 gas instead; N 1s at 405.52 eV in NH3 gas (as given by Jana and Herbert, 2023). ", "known_errors": "Our lab check was on OH, water and small molecules on oxides, half of them on TiO₂. r²SCAN missed 14 measured shifts between two lines of one element in one sample by 0.30 eV on average, or 11% of their mean size (HSE06 by 0.31 eV and PBEsol by 0.29 eV), and by 1.1 at most, and had the right sign in 14 of the 14 of 0.2 eV or more. It missed 4 distances between lines of unlike elements by 0.34 eV on average, or 0.16% (HSE06 by 0.26 eV and PBEsol by 0.53 eV), and by 0.5 at most. That met our own marks. It had no case like this one, with such a species on this sort of substrate, so these values' errors may be larger. The scale of Al is set in a metallic crystal, and carries over to other materials less well. On such scales r²SCAN's binding energies of gases were off from measurements by -0.1 to +0.1 eV for Sn, -1.2 to -0.3 eV for Ti, -1.1 to -0.3 eV for Cr, +0.3 to +0.4 eV for Fe and +0.2 to +0.9 eV for Co (at most 0.3%), and no other element was tested. A distance between such a line and another element's has that error too, and shifts between like compounds should be surer. On the molecules by which we chose the PAW files, r²SCAN's shifts differed on average from those of all-electron PySCF, whose whole core relaxes, by 0.03 eV for O (2%; 8 molecules; 0.05 eV in the final-state part alone), 0.15 eV for Al (6%; 6 molecules; 0.09 eV in the final-state part alone) and 0.04 eV for N (1%; 8 molecules; 0.02 eV in the final-state part alone). In tests on a few insulators and semiconductors, a line moved by 0.03 eV on average and 0.16 at most with the holes twice as far apart, at the same coverage (21 holes, in PBEsol); by 0.03 eV on average and 0.10 at most with a thicker slab (9 holes, in PBEsol); by 0.01 eV on average and 0.08 at most with a finer k-mesh (15 holes, in PBEsol); by 0.03 eV on average and 0.13 at most with a cutoff of 600 eV and exact projectors (9 holes, in r²SCAN). Between our thin slabs of one compound, the distance of the substrate's own lines from each other varies by up to about 0.4 eV (0.7 in SrTiO₃). A line also depends on its structure: bonds 0.02 Å shorter moved one molecule's Hf 4f by 0.22 eV.", "substrate": {"about": "Its own lines are of a hole on one atom near the clean slab's middle, which is only 5 Å under its outermost atoms, moved by their initial-state shifts to the mean of that element's atoms there.", "doubt": "This polar slab has a field of its own, which tilted the inner levels by about 0.38 eV a bilayer in a PBEsol test of one ending. That lowers the top's lines against the substrate's own by roughly 0.55 eV, which isn't taken out, and can be most of a shift.", "binding_energy_eV": {"Al 2p3/2": {"r²SCAN": 78.52, "HSE06": 78.49, "PBEsol": 78.33}, "N 1s": {"r²SCAN": 401.79, "HSE06": 401.89, "PBEsol": 401.9}}, "standard_deviation_of_those_atoms'_levels_in_r²SCAN_eV": {"Al": 0.2, "N": 0.04}, "electronic_permittivity_in_the_slab's_middle_in_r²SCAN": 4.3}, "lines": [{"line": "O 1s", "atom": "O1", "which_is": "O bonded to H and Al", "atoms_like_it_with_itself": 9, "bond_lengths_ang": {"H": [0.97], "Al": [1.77]}, "hydrogen_bonds": ["accepted from O, 1.68 Å from the H"], "height_over_the_clean_face's_outermost_heavy_atom_ang": 0.0, "binding_energy_eV": {"r²SCAN": 536.32, "HSE06": 536.27, "PBEsol": 536.28}, "in_r²SCAN": {"bader_charge_without_and_with_the_hole_e": [-1.44, -0.86], "range_of_the_like_atoms'_initial-state_shifts_from_this_one_eV": [-0.28, 0.3], "correction_for_the_hole's_images_already_included_eV": 3.24}}, {"line": "Al 2p3/2", "atom": "Al2", "which_is": "Al bonded to O and 3 N", "atoms_like_it_with_itself": 12, "bond_lengths_ang": {"O": [1.77], "N": [1.89, 1.89, 1.9]}, "height_over_the_clean_face's_outermost_heavy_atom_ang": -1.8, "binding_energy_eV": {"r²SCAN": 78.31, "HSE06": 78.28, "PBEsol": 78.12}, "shifts": [{"from": "the substrate's own line", "eV": {"r²SCAN": -0.21, "HSE06": -0.21, "PBEsol": -0.21}, "initial-state_part_in_r²SCAN_eV": -0.48, "final-state_part_in_r²SCAN_eV": 0.27}], "in_r²SCAN": {"bader_charge_without_and_with_the_hole_e": [2.42, 2.75], "range_of_the_like_atoms'_initial-state_shifts_from_this_one_eV": [-0.18, 0.51], "correction_for_the_hole's_images_already_included_eV": 3.03}}, {"line": "N 1s", "atom": "N3", "which_is": "N bonded to 4 Al", "atoms_like_it_with_itself": 12, "bond_lengths_ang": {"Al": [1.86, 1.87, 1.89, 1.9]}, "height_over_the_clean_face's_outermost_heavy_atom_ang": -2.4, "binding_energy_eV": {"r²SCAN": 401.63, "HSE06": 401.73, "PBEsol": 401.75}, "shifts": [{"from": "the substrate's own line", "eV": {"r²SCAN": -0.16, "HSE06": -0.16, "PBEsol": -0.15}, "initial-state_part_in_r²SCAN_eV": -0.35, "final-state_part_in_r²SCAN_eV": 0.19}], "in_r²SCAN": {"bader_charge_without_and_with_the_hole_e": [-2.39, -1.76], "range_of_the_like_atoms'_initial-state_shifts_from_this_one_eV": [-0.12, 0.29], "correction_for_the_hole's_images_already_included_eV": 2.98}}, {"line": "O 1s", "atom": "O4", "which_is": "O bonded to 2 H and Al", "atoms_like_it_with_itself": 3, "bond_lengths_ang": {"H": [1.0, 1.03], "Al": [1.84]}, "hydrogen_bonds": ["donated to O, 1.73 Å from the H", "donated to O, 1.61 Å from the H"], "height_over_the_clean_face's_outermost_heavy_atom_ang": 0.0, "binding_energy_eV": {"r²SCAN": 538.47, "HSE06": 538.47, "PBEsol": 538.3}, "in_r²SCAN": {"bader_charge_without_and_with_the_hole_e": [-1.46, -0.89], "range_of_the_like_atoms'_initial-state_shifts_from_this_one_eV": [-0.04, 0.12], "correction_for_the_hole's_images_already_included_eV": 3.22}}], "agreement_of_the_functionals": {"shifts_whose_sign_they_agree_on": 2, "shifts_whose_sign_they_disagree_on": 0, "their_mean_span": "0.01 eV, or 4% of the shifts' mean size"}, "structure": {"about": "In Å, with z along the outward normal. The atoms with lines are numbered, and the slab's nearest atoms follow.", "cell_ang": [[10.752, 0.0, 0.0], [-5.376, 9.311, 0.0], [0.0, 0.0, 22.0]], "atoms": ["O1 0.00 0.00 0.00", "Al2 2.48 -1.70 -1.75", "N3 1.59 -0.16 -2.39", "O4 4.85 -0.09 0.00", "H 0.25 -0.83 0.42", "H 4.86 0.87 0.29", "H 3.97 -0.57 0.21", "H 1.33 1.01 0.22", "Al -0.20 -0.15 -1.75", "O 2.68 -1.51 0.01", "Al 5.12 -0.14 -1.83", "Al 2.43 1.42 -1.85", "Al 1.57 -0.15 -4.26", "N 1.57 -3.23 -2.34", "N 4.28 -1.71 -2.38", "H 2.95 -2.33 0.43", "H -1.84 1.57 0.33", "O 2.19 1.48 -0.01", "O 5.21 2.54 -0.01", "H -2.69 0.15 0.22", "H -2.10 -1.89 0.45", "N 4.22 1.41 -2.38", "O -2.69 1.16 0.03", "O -0.52 2.89 -0.02", "N -1.11 1.39 -2.38", "N 2.47 -1.71 -4.86", "N 2.45 1.42 -4.86", "Al 1.57 -3.25 -4.22"]}, "run_times": ["the ground state of a slab in VASP, in PBEsol and then r²SCAN and then HSE06, with its answer to a field (132 atoms): 792 s on 16 vCPUs (AMD EPYC).", "a core hole of a slab in VASP, in PBEsol and then r²SCAN and then HSE06, 6 runs (132 atoms): 336 to 612 s each on 16 vCPUs (AMD EPYC, Intel Xeon)."]}